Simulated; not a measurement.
{"series": "Core levels after adsorption of CF3COOH on hydroxylated amorphous oxides", "what_changes": "the oxide", "about": "These values are gathered from the members' own records, and the series may have further members that aren't given here. A pair of members is compared in the methods that have both. The methods disagree on it if two put it in opposite orders, each by more than any stated margin, and it's otherwise too close to tell if one is within that margin. Signs are counted likewise. A percentage is null where the mean size is within the margin. Agreement between methods doesn't show that they're right.", "quantities": [{"quantity": "F 1s binding energy from the clean face's vacuum level, in eV", "methods_and_checks": ["Plane-wave PAW DFT in VASP 6.6.1, as the difference of total energies with and without a core hole, corrected on a surface for the hole's periodic images. Each functional takes the same structure, which r²SCAN+rVV10 in our DFT code relaxed, mostly from a learned potential's proposal. Each element's binding energies are tied to one measured line, so the functionals' agreement on their size shows little, and it's their changes between members that test them. The runs have a frozen core, and on our test molecules r²SCAN's 2p shifts of Al, Si, P and S were on average 6 to 7% larger than all-electron PySCF's, by up to 0.6 eV, and some metals' were off by as large a share or more. A small shift whose initial- and final-state parts nearly cancel can be off by a larger one. A member with unlike atoms of an element gives the sort that its note names. Unless the quantity names an element, that atom can be of another element from one member to the next, as the one that binds comes first. Outside metals each face has its own zero, its vacuum level, so a change of binding energy between faces includes that of their potentials, and spectra wouldn't show it as it stands. Members can differ in their site and coverage, and their own records have the known errors."], "members": [{"member": "amorphous Al₂O₃ with 7.2 OH per nm²", "note": "1s of F in CF3COOH (which has no bond to the surface), bonded to C; its sort is unchecked against measurements", "r²SCAN": 693.59, "HSE06": 693.63, "PBEsol": 693.47}, {"member": "amorphous SiO₂ with 4.1 OH per nm²", "note": "1s of F in CF3COOH (which has no bond to the surface), bonded to C; its sort is unchecked against measurements", "r²SCAN": 693.79, "HSE06": 693.83, "PBEsol": 693.7}, {"member": "amorphous HfO₂ with 6.7 OH per nm²", "note": "1s of F in CF3COOH, bonded to C; its sort is unchecked against measurements", "r²SCAN": 692.56, "HSE06": 692.6, "PBEsol": 692.5}], "agreement": {"margin": 0.1, "all methods": {"on_each_member's_sign": {"agree": 3, "disagree": 0}, "on_each_pair's_order": {"agree": 3, "disagree": 0}}, "HSE06 against r²SCAN": {"on_each_member's_sign": {"agree": 3, "disagree": 0}, "on_each_pair's_order": {"agree": 3, "disagree": 0}, "mean_difference": 0.04, "mean_absolute_difference_as_percent_of_the_mean_size": 0.0, "mean_absolute_difference_in_changes_between_members_as_percent_of_their_mean_size": 0.0}, "PBEsol against r²SCAN": {"on_each_member's_sign": {"agree": 3, "disagree": 0}, "on_each_pair's_order": {"agree": 3, "disagree": 0}, "mean_difference": -0.09, "mean_absolute_difference_as_percent_of_the_mean_size": 0.0, "mean_absolute_difference_in_changes_between_members_as_percent_of_their_mean_size": 4.9}}}, {"quantity": "shift from free CF3COOH's F bonded to C, in eV", "methods_and_checks": ["Plane-wave PAW DFT in VASP 6.6.1, as the difference of total energies with and without a core hole, corrected on a surface for the hole's periodic images. Each functional takes the same structure, which r²SCAN+rVV10 in our DFT code relaxed, mostly from a learned potential's proposal. Each element's binding energies are tied to one measured line, so the functionals' agreement on their size shows little, and it's their changes between members that test them. The runs have a frozen core, and on our test molecules r²SCAN's 2p shifts of Al, Si, P and S were on average 6 to 7% larger than all-electron PySCF's, by up to 0.6 eV, and some metals' were off by as large a share or more. A small shift whose initial- and final-state parts nearly cancel can be off by a larger one. A member with unlike atoms of an element gives the sort that its note names. Unless the quantity names an element, that atom can be of another element from one member to the next, as the one that binds comes first. Outside metals each face has its own zero, its vacuum level, so a change of binding energy between faces includes that of their potentials, and spectra wouldn't show it as it stands. Members can differ in their site and coverage, and their own records have the known errors."], "members": [{"member": "amorphous Al₂O₃ with 7.2 OH per nm²", "note": "1s of F in CF3COOH (which has no bond to the surface), bonded to C; counted from free CF3COOH's F bonded to C; its sort is unchecked against measurements", "r²SCAN": -0.99, "HSE06": -0.99, "PBEsol": -1.06}, {"member": "amorphous SiO₂ with 4.1 OH per nm²", "note": "1s of F in CF3COOH (which has no bond to the surface), bonded to C; counted from free CF3COOH's F bonded to C; its sort is unchecked against measurements", "r²SCAN": -0.78, "HSE06": -0.79, "PBEsol": -0.84}, {"member": "amorphous HfO₂ with 6.7 OH per nm²", "note": "1s of F in CF3COOH, bonded to C; counted from free CF3COOH's F bonded to C; its sort is unchecked against measurements", "r²SCAN": -2.01, "HSE06": -2.02, "PBEsol": -2.03}], "agreement": {"margin": 0.1, "all methods": {"on_each_member's_sign": {"agree": 3, "disagree": 0}, "on_each_pair's_order": {"agree": 3, "disagree": 0}}, "HSE06 against r²SCAN": {"on_each_member's_sign": {"agree": 3, "disagree": 0}, "on_each_pair's_order": {"agree": 3, "disagree": 0}, "mean_difference": -0.00667, "mean_absolute_difference_as_percent_of_the_mean_size": 0.5, "mean_absolute_difference_in_changes_between_members_as_percent_of_their_mean_size": 0.8}, "PBEsol against r²SCAN": {"on_each_member's_sign": {"agree": 3, "disagree": 0}, "on_each_pair's_order": {"agree": 3, "disagree": 0}, "mean_difference": -0.05, "mean_absolute_difference_as_percent_of_the_mean_size": 4.0, "mean_absolute_difference_in_changes_between_members_as_percent_of_their_mean_size": 4.1}}}, {"quantity": "O 1s binding energy from the clean face's vacuum level, in eV", "methods_and_checks": ["Plane-wave PAW DFT in VASP 6.6.1, as the difference of total energies with and without a core hole, corrected on a surface for the hole's periodic images. Each functional takes the same structure, which r²SCAN+rVV10 in our DFT code relaxed, mostly from a learned potential's proposal. Each element's binding energies are tied to one measured line, so the functionals' agreement on their size shows little, and it's their changes between members that test them. The runs have a frozen core, and on our test molecules r²SCAN's 2p shifts of Al, Si, P and S were on average 6 to 7% larger than all-electron PySCF's, by up to 0.6 eV, and some metals' were off by as large a share or more. A small shift whose initial- and final-state parts nearly cancel can be off by a larger one. A member with unlike atoms of an element gives the sort that its note names. Unless the quantity names an element, that atom can be of another element from one member to the next, as the one that binds comes first. Outside metals each face has its own zero, its vacuum level, so a change of binding energy between faces includes that of their potentials, and spectra wouldn't show it as it stands. Members can differ in their site and coverage, and their own records have the known errors."], "members": [{"member": "amorphous Al₂O₃ with 7.2 OH per nm²", "note": "1s of O in CF3COOH (which has no bond to the surface), bonded to C; its sort is unchecked against measurements", "r²SCAN": 537.76, "HSE06": 537.72, "PBEsol": 537.72}, {"member": "amorphous SiO₂ with 4.1 OH per nm²", "note": "1s of O in CF3COOH (which has no bond to the surface), bonded to H and C; its sort is unchecked against measurements", "r²SCAN": 540.12, "HSE06": 540.13, "PBEsol": 540.0}, {"member": "amorphous HfO₂ with 6.7 OH per nm²", "note": "1s of O in CF3COOH, bonded to H and C, and to Hf of the surface; its sort is unchecked against measurements", "r²SCAN": 537.62, "HSE06": 537.66, "PBEsol": 537.58}]}, {"quantity": "shift from free CF3COOH's O bonded to C, in eV", "methods_and_checks": ["Plane-wave PAW DFT in VASP 6.6.1, as the difference of total energies with and without a core hole, corrected on a surface for the hole's periodic images. Each functional takes the same structure, which r²SCAN+rVV10 in our DFT code relaxed, mostly from a learned potential's proposal. Each element's binding energies are tied to one measured line, so the functionals' agreement on their size shows little, and it's their changes between members that test them. The runs have a frozen core, and on our test molecules r²SCAN's 2p shifts of Al, Si, P and S were on average 6 to 7% larger than all-electron PySCF's, by up to 0.6 eV, and some metals' were off by as large a share or more. A small shift whose initial- and final-state parts nearly cancel can be off by a larger one. A member with unlike atoms of an element gives the sort that its note names. Unless the quantity names an element, that atom can be of another element from one member to the next, as the one that binds comes first. Outside metals each face has its own zero, its vacuum level, so a change of binding energy between faces includes that of their potentials, and spectra wouldn't show it as it stands. Members can differ in their site and coverage, and their own records have the known errors."], "members": [{"member": "amorphous Al₂O₃ with 7.2 OH per nm²", "note": "1s of O in CF3COOH (which has no bond to the surface), bonded to C; counted from free CF3COOH's O bonded to C; its sort is unchecked against measurements", "HSE06": -1.78, "PBEsol": -1.76}, {"member": "amorphous SiO₂ with 4.1 OH per nm²", "note": "1s of O in CF3COOH (which has no bond to the surface), bonded to C; counted from free CF3COOH's O bonded to C; its sort is unchecked against measurements", "r²SCAN": -0.69, "HSE06": -0.71, "PBEsol": -0.75}, {"member": "amorphous HfO₂ with 6.7 OH per nm²", "note": "1s of O in CF3COOH, bonded to C, and to Hf of the surface; counted from free CF3COOH's O bonded to C; its sort is unchecked against measurements", "r²SCAN": -3.54, "HSE06": -3.57, "PBEsol": -3.49}]}, {"quantity": "C 1s binding energy from the clean face's vacuum level, in eV", "methods_and_checks": ["Plane-wave PAW DFT in VASP 6.6.1, as the difference of total energies with and without a core hole, corrected on a surface for the hole's periodic images. Each functional takes the same structure, which r²SCAN+rVV10 in our DFT code relaxed, mostly from a learned potential's proposal. Each element's binding energies are tied to one measured line, so the functionals' agreement on their size shows little, and it's their changes between members that test them. The runs have a frozen core, and on our test molecules r²SCAN's 2p shifts of Al, Si, P and S were on average 6 to 7% larger than all-electron PySCF's, by up to 0.6 eV, and some metals' were off by as large a share or more. A small shift whose initial- and final-state parts nearly cancel can be off by a larger one. A member with unlike atoms of an element gives the sort that its note names. Unless the quantity names an element, that atom can be of another element from one member to the next, as the one that binds comes first. Outside metals each face has its own zero, its vacuum level, so a change of binding energy between faces includes that of their potentials, and spectra wouldn't show it as it stands. Members can differ in their site and coverage, and their own records have the known errors."], "members": [{"member": "amorphous Al₂O₃ with 7.2 OH per nm²", "note": "1s of C in CF3COOH (which has no bond to the surface), bonded to 2 O and C; its own record has a doubt; its sort is unchecked against measurements. Its energy was slow to settle, probably as electrons drifted into a level that the hole pulls down, so every functional's value may include some or all of that transfer. Its values, but for PBEsol's, are from a second start, which stops sooner, with less transfer of electrons, and where a transfer is real the first may be the better.", "HSE06": 294.99, "PBEsol": 294.41}, {"member": "amorphous SiO₂ with 4.1 OH per nm²", "note": "1s of C in CF3COOH (which has no bond to the surface), bonded to 3 F and C; its sort is unchecked against measurements", "r²SCAN": 298.27, "HSE06": 298.52, "PBEsol": 297.99}, {"member": "amorphous HfO₂ with 6.7 OH per nm²", "note": "1s of C in CF3COOH, bonded to 2 O and C, and to O of the surface; its sort is unchecked against measurements", "r²SCAN": 294.01, "HSE06": 294.26, "PBEsol": 293.87}]}, {"quantity": "shift from free CF3COOH's C bonded to 2 O and C, in eV", "methods_and_checks": ["Plane-wave PAW DFT in VASP 6.6.1, as the difference of total energies with and without a core hole, corrected on a surface for the hole's periodic images. Each functional takes the same structure, which r²SCAN+rVV10 in our DFT code relaxed, mostly from a learned potential's proposal. Each element's binding energies are tied to one measured line, so the functionals' agreement on their size shows little, and it's their changes between members that test them. The runs have a frozen core, and on our test molecules r²SCAN's 2p shifts of Al, Si, P and S were on average 6 to 7% larger than all-electron PySCF's, by up to 0.6 eV, and some metals' were off by as large a share or more. A small shift whose initial- and final-state parts nearly cancel can be off by a larger one. A member with unlike atoms of an element gives the sort that its note names. Unless the quantity names an element, that atom can be of another element from one member to the next, as the one that binds comes first. Outside metals each face has its own zero, its vacuum level, so a change of binding energy between faces includes that of their potentials, and spectra wouldn't show it as it stands. Members can differ in their site and coverage, and their own records have the known errors."], "members": [{"member": "amorphous Al₂O₃ with 7.2 OH per nm²", "note": "1s of C in CF3COOH (which has no bond to the surface), bonded to 2 O and C; counted from free CF3COOH's C bonded to 2 O and C; its own record has a doubt; its sort is unchecked against measurements. Its energy was slow to settle, probably as electrons drifted into a level that the hole pulls down, so every functional's value may include some or all of that transfer. Its values, but for PBEsol's, are from a second start, which stops sooner, with less transfer of electrons, and where a transfer is real the first may be the better.", "HSE06": -1.66, "PBEsol": -1.84}, {"member": "amorphous SiO₂ with 4.1 OH per nm²", "note": "1s of C in CF3COOH (which has no bond to the surface), bonded to 2 O and C; counted from free CF3COOH's C bonded to 2 O and C; its sort is unchecked against measurements", "r²SCAN": -0.68, "HSE06": -0.66, "PBEsol": -0.75}, {"member": "amorphous HfO₂ with 6.7 OH per nm²", "note": "1s of C in CF3COOH, bonded to 2 O and C, and to O of the surface; counted from free CF3COOH's C bonded to 2 O and C; its sort is unchecked against measurements", "r²SCAN": -2.38, "HSE06": -2.39, "PBEsol": -2.37}]}, {"quantity": "shift from free CF3COOH's O bonded to H and C, in eV", "methods_and_checks": ["Plane-wave PAW DFT in VASP 6.6.1, as the difference of total energies with and without a core hole, corrected on a surface for the hole's periodic images. Each functional takes the same structure, which r²SCAN+rVV10 in our DFT code relaxed, mostly from a learned potential's proposal. Each element's binding energies are tied to one measured line, so the functionals' agreement on their size shows little, and it's their changes between members that test them. The runs have a frozen core, and on our test molecules r²SCAN's 2p shifts of Al, Si, P and S were on average 6 to 7% larger than all-electron PySCF's, by up to 0.6 eV, and some metals' were off by as large a share or more. A small shift whose initial- and final-state parts nearly cancel can be off by a larger one. A member with unlike atoms of an element gives the sort that its note names. Unless the quantity names an element, that atom can be of another element from one member to the next, as the one that binds comes first. Outside metals each face has its own zero, its vacuum level, so a change of binding energy between faces includes that of their potentials, and spectra wouldn't show it as it stands. Members can differ in their site and coverage, and their own records have the known errors."], "members": [{"member": "amorphous Al₂O₃ with 7.2 OH per nm²", "note": "1s of O in CF3COOH (which has no bond to the surface), bonded to H and C; counted from free CF3COOH's O bonded to H and C; its sort is unchecked against measurements", "r²SCAN": -2.83, "HSE06": -2.87, "PBEsol": -2.85}, {"member": "amorphous SiO₂ with 4.1 OH per nm²", "note": "1s of O in CF3COOH (which has no bond to the surface), bonded to H and C; counted from free CF3COOH's O bonded to H and C; its sort is unchecked against measurements", "r²SCAN": -1.25, "HSE06": -1.25, "PBEsol": -1.32}, {"member": "amorphous HfO₂ with 6.7 OH per nm²", "note": "1s of O in CF3COOH, bonded to H and C, and to Hf of the surface; counted from free CF3COOH's O bonded to H and C; its sort is unchecked against measurements", "r²SCAN": -3.75, "HSE06": -3.72, "PBEsol": -3.74}], "agreement": {"margin": 0.1, "all methods": {"on_each_member's_sign": {"agree": 3, "disagree": 0}, "on_each_pair's_order": {"agree": 3, "disagree": 0}}, "HSE06 against r²SCAN": {"on_each_member's_sign": {"agree": 3, "disagree": 0}, "on_each_pair's_order": {"agree": 3, "disagree": 0}, "mean_difference": -0.00333, "mean_absolute_difference_as_percent_of_the_mean_size": 0.9, "mean_absolute_difference_in_changes_between_members_as_percent_of_their_mean_size": 2.8}, "PBEsol against r²SCAN": {"on_each_member's_sign": {"agree": 3, "disagree": 0}, "on_each_pair's_order": {"agree": 3, "disagree": 0}, "mean_difference": -0.0267, "mean_absolute_difference_as_percent_of_the_mean_size": 1.3, "mean_absolute_difference_in_changes_between_members_as_percent_of_their_mean_size": 3.2}}}, {"quantity": "shift from free CF3COOH's C bonded to 3 F and C, in eV", "methods_and_checks": ["Plane-wave PAW DFT in VASP 6.6.1, as the difference of total energies with and without a core hole, corrected on a surface for the hole's periodic images. Each functional takes the same structure, which r²SCAN+rVV10 in our DFT code relaxed, mostly from a learned potential's proposal. Each element's binding energies are tied to one measured line, so the functionals' agreement on their size shows little, and it's their changes between members that test them. The runs have a frozen core, and on our test molecules r²SCAN's 2p shifts of Al, Si, P and S were on average 6 to 7% larger than all-electron PySCF's, by up to 0.6 eV, and some metals' were off by as large a share or more. A small shift whose initial- and final-state parts nearly cancel can be off by a larger one. A member with unlike atoms of an element gives the sort that its note names. Unless the quantity names an element, that atom can be of another element from one member to the next, as the one that binds comes first. Outside metals each face has its own zero, its vacuum level, so a change of binding energy between faces includes that of their potentials, and spectra wouldn't show it as it stands. Members can differ in their site and coverage, and their own records have the known errors."], "members": [{"member": "amorphous Al₂O₃ with 7.2 OH per nm²", "note": "1s of C in CF3COOH (which has no bond to the surface), bonded to 3 F and C; counted from free CF3COOH's C bonded to 3 F and C; its sort is unchecked against measurements", "r²SCAN": -1.15, "HSE06": -1.13, "PBEsol": -1.21}, {"member": "amorphous SiO₂ with 4.1 OH per nm²", "note": "1s of C in CF3COOH (which has no bond to the surface), bonded to 3 F and C; counted from free CF3COOH's C bonded to 3 F and C; its sort is unchecked against measurements", "r²SCAN": -0.87, "HSE06": -0.86, "PBEsol": -0.93}, {"member": "amorphous HfO₂ with 6.7 OH per nm²", "note": "1s of C in CF3COOH, bonded to 3 F and C; counted from free CF3COOH's C bonded to 3 F and C; its sort is unchecked against measurements", "r²SCAN": -2.5, "HSE06": -2.48, "PBEsol": -2.49}], "agreement": {"margin": 0.1, "all methods": {"on_each_member's_sign": {"agree": 3, "disagree": 0}, "on_each_pair's_order": {"agree": 3, "disagree": 0}}, "HSE06 against r²SCAN": {"on_each_member's_sign": {"agree": 3, "disagree": 0}, "on_each_pair's_order": {"agree": 3, "disagree": 0}, "mean_difference": 0.0167, "mean_absolute_difference_as_percent_of_the_mean_size": 1.1, "mean_absolute_difference_in_changes_between_members_as_percent_of_their_mean_size": 0.6}, "PBEsol against r²SCAN": {"on_each_member's_sign": {"agree": 3, "disagree": 0}, "on_each_pair's_order": {"agree": 3, "disagree": 0}, "mean_difference": -0.0367, "mean_absolute_difference_as_percent_of_the_mean_size": 2.9, "mean_absolute_difference_in_changes_between_members_as_percent_of_their_mean_size": 4.3}}}]}